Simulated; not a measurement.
{"formula": "Mn5Rh", "space_group": "Amm2", "property": "relaxed structure and formation energy", "method": {"name": "r²SCAN", "program": "dft", "known_error": "On magnetic metals in our tests, it missed measured formation enthalpies by 0.08 eV per atom and volumes by 2% on average. Its competing phases and elements may have used any of our builds. Put on one zero, their energies agreed within 0.13 meV per atom in nine of ten, but about one magnetic run in fifty ended in another state."}, "notes": ["A learned potential took the relaxation's first steps, and DFT finished it. No distortion of lower symmetry was looked for, except any that an order of spins or orbitals brings, so the crystal may be unstable against one.", "The hull is built from a list of measured and predicted phases of these elements, in the same method. Most of those were relaxed by a learned potential and then loosely by DFT, which in a few left the potential's cell as it was.", "In our tests the cohesive energies of 22 transition metals missed by 0.4 eV per atom on average, and a compound carries its elements' errors in proportion.", "The states at the Fermi level are averaged over about 0.1 eV.", "A label such as Mn1 counts that element's sites, in the structure's order.", "The formation energy is relative to antiferromagnetic δ-Mn (lower in r²SCAN than its usual form) and fcc Rh.", "r²SCAN can give a metal moments that are too large, or that the real one lacks, and can choose the wrong order.", "r²SCAN's large moments on Mn made several metals' volumes over 5% too large in our tests."], "structure": {"cell": {"a": 4.436, "b": 8.377, "c": 4.603}, "sites": [["Mn", "2a", 0, 0, 0], ["Mn", "4d", 0, 0.1661, 0.4726], ["Mn", "4e", 0.5, 0.1701, 0.86], ["Rh", "2b", 0.5, 0, 0.3638]], "relaxed_in": "r²SCAN", "before_relaxation": {"source": "a guess, made by putting other elements into a known structure and scaling its cell", "space_group": "P-62m", "cell": {"a": 4.408, "c": 4.049}, "sites": [["Mn", "2c", "1/3", "2/3", 0], ["Mn", "3g", 0.3342, 0, 0.5], ["Rh", "1a", 0, 0, 0]]}}, "values": {"formation_energy_eV_per_atom": -0.184, "energy_above_hull_meV_per_atom": 37, "cohesive_energy_eV_per_atom": 3.78, "band_gap_eV": 0.0, "states_at_fermi_level_per_eV_per_atom": 0.63, "unenhanced_sommerfeld_coefficient_mJ_per_K2_per_mol_of_atoms": 1.49, "density_g_per_cm3": 7.33, "volume_Å3_per_atom": 14.26, "magnetic_order": "antiferromagnetic", "kind_of_order_is_decided_in_this_method": true, "net_moment_μB_per_formula_unit": 0.0, "dimensions_of_bonding": 3, "is_polar": true, "nearest_neighbours_Å": {"Mn–Mn": 2.58, "Mn–Rh": 2.67}, "neighbours": {"Mn1": "10 Mn (2 at 2.58, 4 at 2.71 and 4 at 2.80 Å) and 2 Rh at 2.78 Å [anticuboctahedron]", "Mn2": "10 Mn at 2.58 to 2.85 Å and 2 Rh at 2.67 Å [anticuboctahedron]", "Mn3": "9 Mn (4 at 2.66, 2 at 2.71 and 3 at 2.85 Å) and 3 Rh (1 at 2.69, 1 at 2.72 and 1 at 2.76 Å) [anticuboctahedron]", "Rh": "12 Mn at 2.67 to 2.78 Å [anticuboctahedron]"}, "lowest_mixture_of_other_formulas": [{"formula": "Mn3Rh", "space_group": "Pm-3m", "share_of_atoms": 0.667, "formation_energy_eV_per_atom": -0.331, "structure_is_from": "the Materials Project"}, {"formula": "Mn", "share_of_atoms": 0.333}], "energy_above_that_mixture_meV_per_atom": 37}, "notes_on_the_results": {"notes": ["The crystal's relaxation began in space group P-62m with 6 atoms in the primitive cell, and didn't keep that symmetry.", "Another structure of this formula, one from Alexandria in space group Cmmm, lies 15 meV per atom below the crystal. That structure has a formation energy of −0.199 eV per atom and 14.1 Å³ per atom, and is listed with 6 atoms in its primitive cell. On its own mesh of k-points, that structure's gap is zero in r²SCAN."]}, "run_times": {"relaxation_and_ground_state": ["The learned potential PET-OMat, first guess at the structure, which DFT may not use (6 atoms): 7 s on 4 vCPUs (AMD EPYC).", "r²SCAN single point (6 atoms, 162 k-points, spin-polarised): 3.1 min on 4 vCPUs (Intel Xeon).", "r²SCAN relaxation, 8 runs (spin-polarised): from 12 s (6 atoms, 576 k-points, 5 steps) to 96 s (12 atoms, 240 k-points, 19 steps) on 16 vCPUs (Intel Xeon), summing to 6.0 min.", "r²SCAN single point, 14 runs (spin-polarised): from 11 s (6 atoms, 576 k-points, light settings) to 52 s (12 atoms, 320 k-points, light settings) on 4 vCPUs (Intel Xeon), summing to 7.4 min.", "r²SCAN single point, 5 runs (spin-polarised): from 6 s (6 atoms, 810 k-points, light settings) to 16 s (12 atoms, 288 k-points, light settings) on 16 vCPUs (AMD EPYC), summing to 56 s.", "r²SCAN single point with band energies (12 atoms, 540 k-points, bands at 240 k-points, spin-polarised): 27 s on 16 vCPUs (AMD EPYC).", "Together these used 2.7 vCPU-hours."]}}